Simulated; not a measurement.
{"formula": "TaMo", "space_group": "P4/nmm", "property": "plasma frequency and Fermi velocity", "method": {"name": "r²SCAN", "program": "The DFT code and BoltzTraP2 26.3.1", "known_error": "In our tests on 28 metals, its plasma frequencies missed the measured ones by 13% in the median and were mostly too high, most of all in the magnets Fe and FeSn, at 1.7 and 2.6 times the measured."}, "notes": ["BoltzTraP2 interpolated the bands from 363 irreducible k-points. The sums over the Fermi surface are at 300 K, without spin–orbit coupling. The plasma frequency is Drude's, unscreened. All electrons are taken to have one mean free path λ, which isn't calculated. Correlations that make electrons heavier are left out."], "structure": {"origin_choice": 2, "cell": {"a": 3.208, "c": 12.957}, "sites": [["Ta", "2c", 0.25, 0.25, 0.0687], ["Ta", "2c", 0.25, 0.25, 0.3134], ["Mo", "2c", 0.25, 0.25, 0.5573], ["Mo", "2c", 0.25, 0.25, 0.8096]], "relaxed_in": "r²SCAN", "starting_structure": "a calculated one from the Alexandria database"}, "values": {"plasma_frequency_eV": 6.6, "rms_fermi_velocity_1e5_m_per_s": 6.66, "resistivity_times_mean_free_path_1e-16_ohm_m2": 8.28, "lowest_plasma_frequency_eV": 5.23, "highest_plasma_frequency_eV": 7.19, "resistivity_times_mean_free_path_along_best_axis_1e-16_ohm_m2": 6.94, "resistivity_times_mean_free_path_along_worst_axis_1e-16_ohm_m2": 13.5}, "ground_state": {"method": "r²SCAN", "program": "dft", "energy_above_hull_meV_per_atom": 15, "magnetic_order": "none"}, "notes_on_the_results": {"notes": ["The plasma frequency is 7.19 eV in the ab plane and 5.23 along c, with a root mean square of 6.60. On their own k-mesh, these sums have 0.63 states per eV and atom at the Fermi level.", "The resistivity times λ is 6.94 × 10⁻¹⁶ Ω m² in the ab plane and 13.5 along c, with a harmonic mean of 8.28.", "The remaining notes are on the crystal's structure and ground state.", "The crystal lies 15 meV per atom above another structure of this formula, one from OQMD in space group Pm-3m."]}, "run_times": {"this_property": ["r²SCAN single point with band energies, 2 runs (8 atoms, 324 k-points): 19 s (bands at 162 k-points) and 27 s (bands at 72 k-points) on 4 vCPUs (Intel Xeon).", "r²SCAN single point with band energies, 3 runs (8 atoms, 324 k-points): from 6 s to 14 s (both of those: bands at 320 k-points) on 16 vCPUs, summing to 32 s.", "BoltzTraP2, band interpolation and Boltzmann transport, 3 runs (8 atoms): from 9 s (9 bands, 162 irreducible k-points) to 10 s (9 bands, 72 irreducible k-points) on 4 vCPUs, summing to 28 s.", "Together these used 13 vCPU-minutes."]}}